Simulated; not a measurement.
{"formula": "YInO3", "space_group": "P6_3cm", "property": "electric field gradients and quadrupole couplings", "method": {"name": "r²SCAN", "program": "dft", "known_error": "In our tests on 74 crystals, 83 quadrupole couplings of various elements lay typically 10% from the measured ones, and within 25% four times in five, though small ones can be far off."}, "notes": ["The gradients are for atoms at rest. Vzz is the tensor's principal value of largest size. A coupling is the size of eQVzz/h, for the isotope's tabulated quadrupole moment Q (Stone, IAEA, INDC(NDS)-0833, 2021). A site's number counts its element's sites in the structure's order.", "Spin–orbit coupling is left out, which can move the gradients at and beside In. In our tests it moved some heavy elements' by next to nothing, and Bi's in Bi₂Se₃ by over half.", "The remaining notes are on the crystal's structure and ground state.", "The gap in r²SCAN is typically 20 to 30% too narrow, by our tests."], "caution": "The crystal's structure or ground state is in some doubt; see the notes after the results.", "structure": {"cell": {"a": 6.288, "c": 12.27}, "sites": [["Y", "2a", 0, 0, 0], ["Y", "4b", "1/3", "2/3", 0.0357], ["In", "6c", 0.3334, 0, 0.2703], ["O", "2a", 0, 0, 0.3023], ["O", "4b", "1/3", "2/3", 0.2422], ["O", "6c", 0.3059, 0, 0.0991], ["O", "6c", 0.3623, 0, 0.4397]], "relaxed_in": "r²SCAN", "starting_structure": "a measured one from the Crystallography Open Database"}, "values": {"sites": {"Y1": {"Vzz_1e21_V_per_m2": 2.91, "asymmetry": 0.0}, "Y2": {"Vzz_1e21_V_per_m2": 7.91, "asymmetry": 0.0}, "In": {"Vzz_1e21_V_per_m2": -12.9, "asymmetry": 0.04, "Vzz_axis": "along c (towards a neighbouring O)", "isotope": "115In", "quadrupole_coupling_size_MHz": 241, "highest_NQR_line_MHz": 40.2}, "O1": {"Vzz_1e21_V_per_m2": -5.97, "asymmetry": 0.0, "isotope": "17O", "quadrupole_coupling_size_MHz": 3.69, "highest_NQR_line_MHz": 1.11}, "O2": {"Vzz_1e21_V_per_m2": -5.9, "asymmetry": 0.0, "isotope": "17O", "quadrupole_coupling_size_MHz": 3.65, "highest_NQR_line_MHz": 1.1}, "O3": {"Vzz_1e21_V_per_m2": 4.03, "asymmetry": 0.19, "isotope": "17O", "quadrupole_coupling_size_MHz": 2.49, "highest_NQR_line_MHz": 0.742}, "O4": {"Vzz_1e21_V_per_m2": 4.68, "asymmetry": 0.16, "isotope": "17O", "quadrupole_coupling_size_MHz": 2.9, "highest_NQR_line_MHz": 0.865}}}, "ground_state": {"method": "r²SCAN", "program": "dft", "energy_above_hull_meV_per_atom": 4, "magnetic_order": "none"}, "notes_on_the_results": {"notes": ["By Löwdin's projections, In's p orbital along the axis of Vzz holds 0.43 electrons, and the two across it 0.38 each on average. These counts move charge from anions to cations, so they compare only between sites with like neighbours, and to about 0.03 electron. So small an imbalance says little about the gradient.", "The remaining notes are on the crystal's structure and ground state.", "Learned potentials relaxed some other structures of this formula and put them higher, and DFT didn't calculate them, so one may still be lower."]}, "run_times": {"this_property": ["r²SCAN single point with electric field gradients (30 atoms, 108 k-points): 33 s on 4 vCPUs (Intel Xeon).", "r²SCAN single point (30 atoms, 108 k-points): 49 s on 4 vCPUs (Intel Xeon).", "Together these used 5.5 vCPU-minutes."]}}